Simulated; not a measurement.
{"formula": "La2NiGa12", "space_group": "P4/nbm", "property": "orbital make-up of the electronic states", "method": {"name": "r²SCAN, with Löwdin's projections of the states", "program": "our DFT code", "known_error": "In our tests on 61 crystals, our DFT code and VASP agreed within 0.05 eV on a centre and 1 point on a share nine times in ten, but another choice of orbitals often changes a share by 10 to 60% of itself, and typically moves a centre by 0.1 eV, or by 0.3 for an early metal's d and 0.7 for a metal's p."}, "notes": ["Our DFT code projects the states on free atoms' orbitals, made orthogonal by Löwdin's method, and our own script averages over energy, so counts and shares are approximate.", "A shell's centre is the mean energy of the middle 80% of its filled states, over all its element's atoms, and its marks are the means around their 10% and 90% points. Its count includes its share of the bonds, so a formally empty shell has one too.", "Energies are from the Fermi level, and states are counted down to −12 eV, or −17 for La 5d, Ga 4s and Ga 4p. A shell may have gaps between its marks, so its centre is a mean and needn't be a level. Weight in a distant band can pull a mark far out, and the centre too.", "Densities of states are of both spins, and are converged to about 5%, except beside narrow peaks and in dips. Those at the Fermi level are averaged over about 0.1 eV, so beside a steep edge they take in its tail.", "The rest of the states lies in shells that aren't named, such as most elements' outer s, or in no orbital, as between the atoms. Most metals' empty p shells aren't projected on, so their neighbours' counts and shares take in part of that weight.", "The d shell of La is wide enough to take in part of the neighbours' states, so its weight in the filled states and at the Fermi level can be too high.", "The f shell of La is empty in the free atom, so its count is mixed in from other states, and its weight in the filled states and at the Fermi level depends much on the projection."], "structure": {"origin_choice": 2, "cell": {"a": 6.066, "c": 15.443}, "sites": [["La", "4h", 0.75, 0.25, 0.2427], ["Ni", "2c", 0.75, 0.25, 0], ["Ga", "4g", 0.25, 0.25, 0.1795], ["Ga", "4g", 0.25, 0.25, 0.3394], ["Ga", "8m", 0.0003, 0.9997, 0.0823], ["Ga", "8m", 0.0643, 0.9357, 0.5724]], "relaxed_in": "r²SCAN", "starting_structure": "a measured one from the Crystallography Open Database"}, "values": {"filled_shells": {"La 5d": {"electrons_per_atom": 2.2, "centre_eV": -2.77, "lower_mark_eV": -7.5, "upper_mark_eV": -0.7}, "La 4f": {"electrons_per_atom": 0.2, "centre_eV": -1.65, "lower_mark_eV": -5.0, "upper_mark_eV": -0.2}, "Ni 3d": {"electrons_per_atom": 8.9, "centre_eV": -2.26, "lower_mark_eV": -3.4, "upper_mark_eV": -1.4}, "Ga 4s": {"electrons_per_atom": 1.0, "centre_eV": -6.62, "lower_mark_eV": -10.0, "upper_mark_eV": -2.4}, "Ga 4p": {"electrons_per_atom": 2.0, "centre_eV": -3.65, "lower_mark_eV": -8.5, "upper_mark_eV": -1.0}}, "states_at_the_fermi_level_per_eV_per_atom": 0.24, "mean_states_per_eV_per_atom_in_ranges_from_the_fermi_level": {"−1.5 to 0 eV": 0.37, "−0.3 to 0 eV": 0.21, "0 to 0.3 eV": 0.23, "0 to 1.5 eV": 0.38}, "shares_at_the_fermi_level_percent": {"Ga 4p": 48, "La 5d": 17, "Ga 4s": 16, "Ni 3d": 9, "La 4f": 7, "the rest": 3}, "states_at_the_fermi_level_per_eV_per_atom_of_its_element": {"La 5d": 0.3, "La 4f": 0.12, "Ni 3d": 0.31, "Ga 4s": 0.05, "Ga 4p": 0.15}}, "ground_state": {"method": "r²SCAN", "program": "our DFT code", "energy_above_hull_meV_per_atom": 2, "magnetic_order": "none"}, "notes_on_the_results": {"notes": ["Within 1.5 eV of the Fermi level the density of states, per eV and atom and averaged over about 0.1 eV, is highest (0.72) at the upper end of that range. Within 1.5 eV of the Fermi level it is lowest (0.18) at −0.25 eV."]}, "run_times": {"this_property": ["Our DFT code, r²SCAN single point with density of states (30 atoms, 108 k-points, 605-point k-mesh for the density of states): 78 s on 16 vCPUs (AMD EPYC)."]}}